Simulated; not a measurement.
{"formula": "Ba3P3O10Cl", "space_group": "Pca2_1", "property": "relaxed structure and ground state", "method": {"name": "PBE", "program": "VASP 6.6.1", "in_general": "The crystal is relaxed with density functional theory in VASP, a plane-wave PAW code, using PBE, a GGA functional, with spin. DFT starts from a learned potential's guess (PET-MAD or PET-OMat) where that lies near the starting structure, and from the starting structure too where the guess goes far. A few collinear magnetic orders are tried wherever a moment survives, and the relaxation keeps the starting symmetry unless such an order lowers it. All this is at 0 K, for perfectly ordered crystals, without zero-point energy, spin–orbit coupling, a Hubbard U or long-range dispersion forces. VASP gives the energies, forces and stresses, and our own optimiser moves the atoms and the cell, with the stress corrected for the finite cutoff."}, "values": {"volume_Å3_per_atom": 17.32, "density_g_per_cm3": 3.95, "formation_energy_eV_per_atom": -2.704, "band_gap_eV": 5.27, "least_direct_gap_eV": 5.27, "magnetic_order": "none"}, "structure": {"cell": {"a": 14.463, "b": 5.66, "c": 14.385}, "sites": [["Ba", "4a", 0.0581, 0.0062, 0], ["Ba", "4a", 0.1848, 0.4974, 0.4273], ["Ba", "4a", 0.2029, 1.002, 0.7137], ["P", "4a", 0.0337, 0.5025, 0.6545], ["P", "4a", 0.0817, 0.5118, 0.8606], ["P", "4a", 0.1764, 0.4886, 0.1331], ["O", "4a", 0.0068, 0.5189, 0.9352], ["O", "4a", 0.0228, 0.5382, 0.7641], ["O", "4a", 0.0491, 0.2447, 0.6318], ["O", "4a", 0.0665, 0.4041, 0.1237], ["O", "4a", 0.1006, 0.6796, 0.6133], ["O", "4a", 0.135, 0.2776, 0.8582], ["O", "4a", 0.1465, 0.7272, 0.8652], ["O", "4a", 0.1828, 0.7378, 0.0924], ["O", "4a", 0.2054, 0.4727, 0.2345], ["O", "4a", 0.2209, 0.2955, 0.0726], ["Cl", "4a", 0.1261, 0.9945, 0.3696]], "relaxed_in": "PBE", "starting_structure": "a measured one from the Crystallography Open Database", "before_relaxation": {"space_group": "Pca2_1", "cell": {"a": 14.277, "b": 5.597, "c": 14.159}, "sites": [["Ba", "4a", 0.0577, 0.0127, 0], ["Ba", "4a", 0.1829, 0.4991, 0.4269], ["Ba", "4a", 0.2027, 0.9973, 0.7132], ["P", "4a", 0.0349, 0.5034, 0.6515], ["P", "4a", 0.0852, 0.5137, 0.8594], ["P", "4a", 0.1774, 0.4913, 0.1316], ["O", "4a", 0.0082, 0.5182, 0.9326], ["O", "4a", 0.0298, 0.5447, 0.7604], ["O", "4a", 0.0508, 0.2467, 0.6299], ["O", "4a", 0.0676, 0.4099, 0.1254], ["O", "4a", 0.098, 0.6797, 0.605], ["O", "4a", 0.1385, 0.2804, 0.8571], ["O", "4a", 0.1481, 0.7301, 0.8671], ["O", "4a", 0.1841, 0.7352, 0.0879], ["O", "4a", 0.208, 0.4827, 0.2329], ["O", "4a", 0.2205, 0.2921, 0.0728], ["Cl", "4a", 0.1205, 0.9963, 0.3612]]}}, "measured": ["Measured at an unlisted temperature: a = 14.277 Å, b = 5.597 Å and c = 14.159 Å (Yu et al., Journal of the American Chemical Society, 2013; COD 4120694). The relaxed volume is 4.1% larger. In the measured cell, the relaxed fractional coordinates put every atom within 0.13 Å of its measured place."], "notes_on_the_results": {"notes": ["Relaxed Ba₃P₃O₁₀Cl: space group Pca2_1, 68 atoms in the primitive cell, 17.32 Å³ per atom, 3.95 g/cm³", "Neighbours: Ba1 has 9 O at 2.71 to 3.33 Å and 1 Cl at 3.26 Å [1 more O at 3.85 Å]. Ba2 has 7 O at 2.74 to 3.34 Å and 2 Cl at 3.05 and 3.08 Å [2 more O at 3.81 to 3.82 Å]. Ba3 has 8 O at 2.76 to 3.29 Å and 1 Cl at 3.34 Å [1 more O at 3.77 Å]. P1, P2 and P3 have 4 O at 1.51 to 1.66 Å. O1, O6, O7 and O10 have 1 P at 1.53 to 1.54 Å and 3 Ba at 2.74 to 3.14 Å. O2 has 2 P at 1.60 and 1.64 Å (141° apart). O3 has 1 P at 1.51 Å and 2 Ba at 2.83 and 2.87 Å. O4 has 2 P at 1.61 and 1.66 Å (138° apart) and 1 Ba at 2.87 Å. O5 has 1 P at 1.51 Å and 3 Ba (1 at 2.76, 1 at 3.12 and 1 at 3.33 Å). O8 has 1 P at 1.53 Å and 3 Ba (1 at 2.71, 1 at 2.83 and 1 at 3.34 Å). O9 has 1 P at 1.52 Å and 3 Ba (1 at 2.79, 1 at 2.99 and 1 at 3.29 Å). Cl has 4 Ba at 3.05 to 3.34 Å. The shortest Ba–P distance is 3.46 Å.", "Formation energy: −2.704 eV per atom, from bcc Ba (space group Im-3m), black P (space group Cmce; measured enthalpies usually start from red P or else from white P, which lies higher), O₂ molecules and Cl₂ molecules.", "Magnetism: no moments survive from a start with parallel spins.", "Band gap (PBE): 5.27 eV, direct, at Γ."]}, "run_times": {"this_calculation": ["The learned potential PET-MAD, first guess at the structure, which DFT may not use (68 atoms): 23 s on 4 vCPUs (Intel Xeon).", "VASP, PBE single point, 2 runs (68 atoms): 7.8 min (4 k-points, spin-polarised, light settings) and 14 min (20 k-points) on 32 vCPUs (AMD EPYC).", "The learned potential PET-OMat, finite-difference Hessian to precondition DFT's relaxation (68 atoms): 26 s on 4 vCPUs (AMD EPYC).", "VASP, PBE relaxation (68 atoms, 4 k-points, 5 steps): 21 min on 32 vCPUs (AMD EPYC).", "VASP, PBE single point with band energies (68 atoms, 8 k-points, bands at 28 k-points): 32 min on 32 vCPUs (AMD EPYC).", "Together these used 40 vCPU-hours."]}}